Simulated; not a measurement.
{"formula": "LaAg2BiO2S2", "space_group": "P4mm", "property": "large polarons", "method": {"name": "r²SCAN, by Fröhlich's model and Feynman's solution of it, from the band masses, the Born charges and the vibrations at Γ", "program": "dft", "known_error": "In our tests on six simple semiconductors and halides, the electrons' coupling lay within 20% of the value that follows from measurements in five (listed by Devreese, arXiv:cond-mat/0004497) and was half of it in CuCl (whose measured phonon we took from memory), and holes, edges of d or f bands and compounds of Pb, Bi or Po weren't tested."}, "notes": ["Spin–orbit coupling is left out. Where an edge is made of the levels of Bi, other than s levels, it can change that carrier's mass severalfold, and the other values change with the mass.", "Masses are in electron masses, at the polar phonons' energy from each band edge, and α is the Fröhlich coupling. The model leaves out short-range forces, which can trap a carrier whatever its α.", "Here k is in the reciprocal vectors of the cell that is given.", "The remaining notes are on the crystal's structure and ground state.", "r²SCAN puts Cu's and Ag's filled d levels too high, so such a compound's gap is typically 0.6 to 1.1 eV too narrow, and can close.", "With spin–orbit coupling a gap in r²SCAN is usually too narrow, so it needn't be nearer the real one than the gap without."], "caution": "Some of these results are doubtful; see the notes after them.", "values": {"electron_frohlich_coupling": 1.3, "electron_polaron_binding_meV": 42, "electron_polaron_mass_m_e": 0.34, "hole_frohlich_coupling": null, "hole_polaron_binding_meV": null, "hole_polaron_mass_m_e": null, "mean_longitudinal_polar_phonon_meV": 32}, "structure": {"cell": {"a": 4.009, "c": 9.15}, "sites": [["Ag", "2c", 0.5, 0, 0], ["La", "1a", 0, 0, 0.3606], ["Bi", "1b", 0.5, 0.5, 0.6311], ["O", "2c", 0.5, 0, 0.5055], ["S", "1a", 0, 0, 0.8138], ["S", "1b", 0.5, 0.5, 0.2036]], "relaxed_in": "r²SCAN", "starting_structure": "a calculated one from the Open Quantum Materials Database"}, "ground_state": {"method": "r²SCAN", "program": "dft", "energy_above_hull_meV_per_atom": 48, "magnetic_order": "none"}, "notes_on_the_results": {"notes": ["ε∞ is 7.83 and ε₀ is 90.6, and 1/ε∞ − 1/ε₀, as a mean over directions, is 0.114. The longitudinal polar modes that screen most lie between 11 and 60 meV. One mean stands for them only roughly.", "Electrons, at Z: the conductivity mass is 0.26, and α uses ⟨√m⟩² = 0.28. Summed over the polar modes, α is 1.30, and with a mean phonon of 32 meV the length √(ħ/2mω) is 20.6 Å. The polaron is bound by 42.3 meV, and its mass is 0.34. By direction and band, the masses run from about 0.20 to 0.61 or more, so one mass stands for them only roughly.", "Holes, at R: the conductivity mass is 1.0, and α uses ⟨√m⟩² = 2.0. Summed over the polar modes, α is 3.40, and with a mean phonon of 32 meV the length √(ħ/2mω) is 7.8 Å. The polaron is bound by 115 meV, and its mass is 4.6. With the band's anisotropy, the coupling is taken to add to the polaron's mass as α = 5.22 would in a round band. By direction and band, the masses run from about 0.41 to 20 or more, so one mass stands for them only roughly. None of these numbers for the holes counts as a value, since in r²SCAN another valley at a point near k = (0.16, 0.16, 0), or a flat stretch of the band, lies within 0.05 eV of their edge, and the model leaves that out.", "The stiffness against its softest strain is too small, or too uncertain, to tell whether the structure is mechanically stable.", "With so narrow a calculated gap, ε∞ and a light band's mass can be far off, and the polarons' values with them."]}, "run_times": {"this_property": ["r²SCAN DFPT Γ-point phonons, permittivity and Born charges with their ground state (8 atoms, 144 k-points, further k-points of its own for the field's response): 69 s on 16 vCPUs (Intel Xeon).", "r²SCAN DFPT Γ-point phonons with their ground state (8 atoms, 576 k-points): 70 s on 16 vCPUs (Intel Xeon).", "r²SCAN single point with band energies, 5 runs (8 atoms, 64 k-points): from 5 s (bands at 10 k-points) to 10 s (bands at 56 k-points) on 4 vCPUs, summing to 37 s.", "Together these used 40 vCPU-minutes."]}}